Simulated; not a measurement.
{"reaction": "Fe(dmbd)(CO)3 → Fe(CO)3 + dmbd", "what": "Loss of dmbd from tricarbonyl(2,3-dimethylbutadiene)iron as a neutral molecule, in the gas", "ligands": {"dmbd": "2,3-dimethylbutadiene", "CO": "carbonyl"}, "about": "Each species is calculated as one uncharged molecule in vacuum, in its lowest form found, whatever its form in a real solid, liquid or vapour. Molecules are chosen to fill series, and some have never been made.", "series": ["Loss of L from Fe(CO)3L as a neutral molecule, in the gas"], "method": {"program": "The DFT code, in Gaussian basis sets, with all electrons and scalar relativity (X2C).", "structures": "Shapes, conformers and spins were searched with the learned potential OrbMol-v2. The lowest few of each spin were then relaxed in PBE0-D3(BJ), which also gave the harmonic vibrations. That used x2c-TZVPPall on C and H, and the energies' basis on other atoms.", "energies": "Single points on those structures, each with a search for lower electronic states, in x2c-TZVPPall (quadruple zeta from K on) with added diffuse functions, and with no counterpoise correction. Open shells are unrestricted, and so is a singlet where that lowers it. Each species has the spin that is lowest in ωB97M-V, which is the main method. ωB97M(2) is a double hybrid. Its second-order term can fail badly for a partly filled d shell, above all in the first row.", "CCSD(T)": "On restricted Hartree–Fock orbitals, in x2c-TZVPPall, plus MP2's change on going to x2c-QZVPPall with added diffuse functions. Hf to Hg instead have cc-pwCVTZ-PP and cc-pwCVQZ-PP, with core potentials. The valence is correlated, with any shells just under it, and the rest is frozen. It isn't extrapolated to a complete basis.", "thermal_terms": "An ideal gas at 1 bar, of rigid rotors with PBE0-D3(BJ)'s unscaled harmonic vibrations. The entropy of modes under about 100 cm⁻¹ is damped by Grimme's formula. Only one conformer counts, so entropies and free energies of floppy molecules are rough. All the methods share these terms, and the spin–orbit shift.", "charges_and_bond_orders": "Intrinsic charges and spin populations come from the DFT code's own form of intrinsic atomic orbitals, and bond orders are Wiberg–Mayer indices in similar orbitals.", "spin_orbit_coupling": "Only degenerate radicals' first-order lowering is counted, from their PBE0 orbitals, or for a free atom from the DFT code's built-in PBE atom."}, "check_against_measurements": "This reaction counts as unchecked, as the check had too few cases like it. On 25 measured binding enthalpies of neutral ligands (mostly CO on transition metals, and amines and ethers on group 13), ωB97M-V is off by a mean of 13 kJ/mol (12%), and misses the marks that were set beforehand.", "check_of_the_search": "Of 139 random reactions that were searched again, with 2.5 times the effort and other random starts, 0 of 263 species and 2 of 32 saddles came out over 4 kJ/mol lower. The largest fall in a barrier was 41 kJ/mol (13%). The reaction enthalpies moved by a mean of 0.1 kJ/mol (0.04%). That leaves out 1 whose repeat hadn't ended.", "doubts": ["Some of these results are doubtful; see the notes after them."], "products_less_reactants": {"enthalpy_at_298_K_kJ_per_mol": {"ωB97M-V": 236.9, "PBE0-D3(BJ)": 233.7, "r²SCAN-D4": 268.9, "ωB97M(2)": 416.4, "CCSD(T)": 326.9}, "agreement": "The 5 values agree on its sign. They span 183 kJ/mol, or 77% of ωB97M-V's.", "its_parts_kJ_per_mol": {"ωB97M-V electronic energy": 247.6, "spin–orbit shift": 0.0, "PBE0-D3(BJ) zero-point energy": -15.3, "heating to 298 K": 4.6}, "PBE0-D3(BJ)_entropy_at_298_K_J_per_mol_K": 222, "ωB97M-V_Gibbs_energy_at_1_bar_kJ_per_mol": {"298 K": 171, "500 K": 125, "700 K": 81}, "D3(BJ)_dispersion's_part_of_PBE0's_value_kJ_per_mol": 23.5}, "the_broken_bond_in_PBE0-D3(BJ)": {"ligand": "dmbd", "binds": "by 4 of its 4 possible donor atoms", "distances_Å": {"Fe–C": [2.054, 2.054, 2.065, 2.066]}, "sum_of_those_bonds'_orders": 1.45, "ligand's_intrinsic_charge_e": -0.33, "ligand's_Bader_charge_e": -0.25, "electronic_energy_to_part_the_unrelaxed_fragments_kJ_per_mol": 449, "their_relaxation_afterwards_kJ_per_mol": {"the rest": -22, "the ligand": -182}}, "ceilings_on_the_rate": {"method": "A rough ceiling, as no path was searched: the equilibrium constant, times the rate at which the two products would rejoin if every collision of hard spheres 5 Å across did so, and at most kT/h. A barrier to rejoining, a change of spin or the need to line up makes the real rate lower, perhaps by powers of ten. It's the forward rate alone, in the high-pressure limit, so a small molecule at a reactor's pressure can be far slower, and a surface far faster. The rates aren't checked against measurements, and an error of 10 kJ/mol changes one 8-fold at 300 °C. The methods share their entropies, whose error can be tenfold too, and isn't in the spread.", "200 °C": {"log10_of_the_rate_per_s": {"ωB97M-V": -4.8, "PBE0-D3(BJ)": -4.4, "r²SCAN-D4": -8.3, "ωB97M(2)": -24.6, "CCSD(T)": -14.7}, "spread_across_methods_in_powers_of_ten": 20.2, "in_ωB97M-V": {"set_by": "the products' parting", "ΔH_kJ_per_mol": 236, "log10_of_the_prefactor_of_exp(−ΔH/RT)_per_s": 21.3}}, "300 °C": {"log10_of_the_rate_per_s": {"ωB97M-V": -0.3, "PBE0-D3(BJ)": 0.0, "r²SCAN-D4": -3.2, "ωB97M(2)": -16.6, "CCSD(T)": -8.5}, "spread_across_methods_in_powers_of_ten": 16.6, "in_ωB97M-V": {"set_by": "the products' parting", "ΔH_kJ_per_mol": 236, "log10_of_the_prefactor_of_exp(−ΔH/RT)_per_s": 21.2}}, "400 °C": {"log10_of_the_rate_per_s": {"ωB97M-V": 2.9, "PBE0-D3(BJ)": 3.2, "r²SCAN-D4": 0.4, "ωB97M(2)": -11.0, "CCSD(T)": -4.1}, "spread_across_methods_in_powers_of_ten": 14.2, "in_ωB97M-V": {"set_by": "the products' parting", "ΔH_kJ_per_mol": 234, "log10_of_the_prefactor_of_exp(−ΔH/RT)_per_s": 21.1}}}, "species": [{"species": "Fe(dmbd)(CO)3", "name": "tricarbonyl(2,3-dimethylbutadiene)iron", "formula": "C9H10FeO3", "spin": "singlet", "spins_tried": ["singlet", "triplet"], "starts_relaxed": {"by the learned potential": 30, "by DFT, until clearly higher": 2}, "in_PBE0-D3(BJ)": {"bonds_to_the_centre": [{"ligand": "dmbd", "count": 1, "binds": "by 4 of its 4 possible donor atoms", "distances_Å": {"Fe–C": [2.054, 2.054, 2.065, 2.066]}, "sum_of_those_bonds'_orders": 1.45, "ligand's_intrinsic_charge_e": -0.33}, {"ligand": "CO", "count": 2, "distances_Å": {"Fe–C": 1.769}, "bond_order": 0.85, "relaxed_force_constant_N_per_m": 306, "ligand's_intrinsic_charge_e": -0.11}, {"ligand": "CO", "count": 1, "distances_Å": {"Fe–C": 1.759}, "bond_order": 0.79, "relaxed_force_constant_N_per_m": 331, "ligand's_intrinsic_charge_e": -0.1}], "angles_degrees": {"C–Fe–C": [93, 101], "C–Fe–dmbd": [116, 121]}, "centre's_charge_e": {"intrinsic": 0.64, "Bader": 0.77}, "dipole_moment_D": 2.97, "highest_filled_level_eV": -6.68, "orbital_gap_eV": 6.2, "zero_point_energy_kJ_per_mol": 450.3, "entropy_at_298_K_J_per_mol_K": 480, "strongest_harmonic_infrared_bands_[cm⁻¹,km/mol]": [[619, 106], [659, 78], [668, 129], [2094, 1812], [2150, 747]], "atoms_Å": "Fe 0.000 0.000 0.000; C -1.748 0.021 1.099; C -1.093 1.286 1.170; C -0.687 1.882 2.482; C -0.797 1.892 -0.077; C -0.050 3.183 -0.198; C -1.194 1.152 -1.230; H -1.823 -0.540 2.025; H -2.584 -0.133 0.429; H -0.608 1.109 3.246; H 0.262 2.413 2.431; H -1.450 2.592 2.815; H 0.709 3.308 0.574; H -0.749 4.021 -0.118; H 0.435 3.257 -1.171; H -0.823 1.506 -2.186; H -2.177 0.701 -1.286; C 0.919 -0.646 1.366; O 1.486 -1.066 2.262; C 1.461 0.455 -0.887; O 2.386 0.765 -1.478; C -0.464 -1.478 -0.833; O -0.810 -2.418 -1.378"}}, {"species": "Fe(CO)3", "name": "tricarbonyliron", "formula": "C3FeO3", "spin": "triplet", "⟨S²⟩_in_ωB97M-V": 2.057, "spins_tried": ["singlet", "triplet"], "electronic_energies_of_other_low_spins_over_this_one_kJ_per_mol": {"broken-symmetry singlet (a mixture of spins, with ⟨S²⟩ = 1.02 in ωB97M-V)": {"ωB97M-V": 37.9, "PBE0-D3(BJ)": 38.6, "r²SCAN-D4": 41.5, "ωB97M(2)": 28.7}}, "starts_relaxed": {"by the learned potential": 34, "by DFT, until clearly higher": 11}, "in_PBE0-D3(BJ)": {"bonds_to_the_centre": [{"ligand": "CO", "count": 2, "distances_Å": {"Fe–C": 1.838}, "bond_order": 0.8, "relaxed_force_constant_N_per_m": 224, "ligand's_intrinsic_charge_e": -0.15}, {"ligand": "CO", "count": 1, "distances_Å": {"Fe–C": 1.802}, "bond_order": 0.88, "relaxed_force_constant_N_per_m": 251, "ligand's_intrinsic_charge_e": -0.21}], "angles_degrees": {"C–Fe–C": [101, 158]}, "centre's_charge_e": {"intrinsic": 0.52, "Bader": 0.73}, "centre's_intrinsic_spin_population": 2.01, "dipole_moment_D": 1.21, "highest_filled_level_eV": -6.38, "orbital_gap_eV": 3.58, "zero_point_energy_kJ_per_mol": 61.9, "entropy_at_298_K_J_per_mol_K": 372, "strongest_harmonic_infrared_bands_[cm⁻¹,km/mol]": [[460, 81], [482, 7], [544, 107], [2068, 1134], [2078, 2393]], "atoms_Å": "Fe 0.000 0.000 0.000; C 0.002 -1.808 -0.332; O 0.034 -2.916 -0.591; C -0.336 1.573 0.890; O -0.515 2.577 1.395; C 0.867 0.613 -1.456; O 1.419 1.001 -2.378"}}, {"species": "dmbd", "name": "2,3-dimethyl-1,3-butadiene", "formula": "C6H10", "smiles": "C=C(C)C(=C)C", "spin": "singlet"}], "notes_on_the_results": {"doubts": ["ωB97M-V's reaction energy is 90 kJ/mol below CCSD(T)'s 338 (both electronic), so the main value is unsure.", "The reaction energy by ωB97M(2) lies 148 kJ/mol outside the range of ωB97M-V, PBE0-D3(BJ) and r²SCAN-D4. Either side may be wrong, as where one determinant describes a species badly.", "CCSD(T) is unsure for Fe(dmbd)(CO)3, whose T1 diagnostic is 0.047.", "CCSD(T) is unsure for Fe(CO)3, whose T1 diagnostic is 0.051."]}, "run_times": ["search over shapes, conformers and spins, with the learned potential OrbMol-v2, 3 runs (7 to 23 atoms): 27 to 255 s each on 4 vCPUs (AMD EPYC, Intel Xeon).", "PBE0-D3(BJ) relaxations and vibrations, in the DFT code (23 atoms): 488 s on 16 vCPUs (AMD EPYC).", "single points in four functionals, with PBE0's charges and bond orders, in the DFT code (23 atoms): 212 s on 16 vCPUs (AMD EPYC).", "PBE0-D3(BJ) relaxations and vibrations, in the DFT code, 2 runs (7 to 16 atoms): 54 to 2,592 s each on 4 vCPUs (AMD EPYC).", "single points in four functionals, with PBE0's charges and bond orders, in the DFT code, 3 runs (7 to 16 atoms): 47 to 135 s each on 4 vCPUs (AMD EPYC).", "CCSD(T) in a triple-zeta basis, and MP2 in a quadruple-zeta one, in the DFT code (23 atoms): 46 s on one H200.", "CCSD(T) in a triple-zeta basis, and MP2 in a quadruple-zeta one, in the DFT code, in which at least one calculation stopped for want of memory (7 atoms): 785 s on 8 vCPUs (AMD EPYC).", "CCSD(T) in a triple-zeta basis, and MP2 in a quadruple-zeta one, in the DFT code, 2 runs (7 to 16 atoms): 40 to 1,019 s each on 16 vCPUs (AMD EPYC).", "PBE0-D3(BJ) single points of the two unrelaxed fragments, in the DFT code (7 atoms): 32 s on 8 vCPUs (AMD EPYC)."]}